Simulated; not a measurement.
{"formula": "Cs2NaSmF6", "space_group": "Fm-3m", "property": "band gap", "method": {"name": "HSE06, without phonons or spin–orbit coupling", "program": "our DFT code"}, "notes": ["HSE06's band edges were sought on its k-mesh, at points where the ground state's bands lie at or near their edges, and where its own levels pointed to a narrower gap. So a place that symmetry doesn't fix is usually taken from those bands, and is only rough.", "Real 4f levels can lie within the gap, and absorb light below it.", "Coordinates of k are in the reciprocal axes of the conventional cell.", "The remaining notes are on the crystal's structure and ground state.", "Sm is calculated as trivalent, with its 4f electrons held in the core, so their moment and levels are left out. Its PAW file is pslibrary's, regenerated with an added f projector that was set by agreement with VASP.", "Sm's empty 4f level may really lie below the conduction band, and narrow the gap."], "values": {"band_gap_eV": 9.09, "gap_type": "indirect, but nearly direct", "valence_top_at": "near k = (0.14, 0.14, 0.05)", "conduction_bottom_at": "Γ", "least_direct_gap_eV": 9.11, "least_direct_gap_at": "Γ"}, "structure": {"cell": {"a": 9.122}, "sites": [["Cs", "8c", 0.25, 0.25, 0.25], ["Na", "4a", 0, 0, 0], ["Sm", "4b", 0.5, 0.5, 0.5], ["F", "24e", 0.2545, 0, 0]], "relaxed_in": "r²SCAN", "starting_structure": "a calculated one from the Open Quantum Materials Database"}, "ground_state": {"method": "r²SCAN", "program": "our DFT code", "energy_above_hull_meV_per_atom": 0, "band_gap_eV": 7.9, "magnetic_order_without_4f_moments": "none"}, "notes_on_the_results": {"notes": ["At their nearest, the two edges' k-points lie 0.14 Å⁻¹ apart."], "on_the_method": {"known_error": "In our tests on 19 halides to which it gave over 6 eV, HSE06 was 2 eV narrower than the measured gap on average."}}, "run_times": {"this_property": ["Our DFT code, HSE06 single point with band energies (10 atoms, 3×3×3 k-mesh, bands at 5 k-points): 31 s on 16 vCPUs (Intel Xeon)."]}}